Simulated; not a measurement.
{"property": "binding of a point defect to a dislocation", "host": "C", "host_structure": "diamond-cubic", "dislocation": "Frank partial of interstitial type", "burgers_vector": "1/3⟨111⟩, 2.06 Å long", "line": "⟨110⟩", "fault_plane": "{111}", "form": "5/7 ring, with every atom fourfold (rings as seen along the line)", "defect": "Sn in place of C", "series": ["Substitutes for C, and its vacancy, at the Frank partial of interstitial type in diamond, by defect", "Sn in place of C at the dislocations of diamond, by dislocation", "Substitutional Sn at the Frank partial of interstitial type in diamond-cubic elements, by host"], "definition": "The defect's energy in the perfect crystal less that at its best place found at the core, each over the same cell without it, so that a positive value means attraction. The defect is defined by the atoms added and removed, and may take any shape. The main value has the Fermi level at the middle of each method's own gap, and on each side the charge that HSE06 makes stable there, among those found. The cores' own bands keep their filling.", "cell": "A periodic cell of 624 atoms, 10.1 Å long along the line, has two straight dislocations of opposite sign, joined by a ribbon of extrinsic stacking fault. Each lies 13 Å from the nearest other, and the cell was strained to cancel its mean stress, except along the line. One dislocation takes the defect.", "method": "Plane-wave PAW DFT in our DFT code, at 0 K, with no vibrations or spin–orbit coupling. Every run has a cutoff of 330 eV (the middle of its fade, and below the program's default for many elements) and Gaussian smearing of 0.01 eV. r²SCAN relaxed the structures, at its own lattice. The values in HSE06 and a dielectric-dependent r²SCAN hybrid (17.3% exact exchange, which is 1/ε∞ in r²SCAN) are single points on those. Each supercell's energy follows our DFT code's search for lower electronic states, magnetic ones included. The reference is a perfect supercell of 576 atoms with the same length along the line. Forces are under 0.02 eV/Å, at the k-point (¼, ¼, ¼). Charged cells have Kumagai and Oba's correction, with r²SCAN's static permittivity (a mean of 5.8), and the two cells are aligned by the potential at the atoms farthest from the cores. A charge counts only where our own test finds its carriers bound to the defect, and not spread through the cell or along a core. A carrier that only a hybrid's own relaxation would trap is missed.", "search": "At the core the learned potential PET-MAD made 65 relaxations, from unlike sites and from random leaps. At each charge of the main search another learned potential relaxed 44 starts. DFT relaxed 10 structures: the lowest of those and some sites picked for their strain or bonding, and at other charges its own lowest. The perfect crystal was searched likewise, with 2 in DFT.", "known_errors": "This kind of calculation missed its small check against measurements. In Si, r²SCAN binds neutral O 44% and neutral B 90% more strongly than measured, and neutral Au 53% more weakly, though measurements average over sites. A weaker check of sites, mostly against images of nitride alloys, passed with 9 of 10: in eight cases in GaN, AlN and diamond (four from one experiment) r²SCAN puts the solute on the observed side of the core, as its size alone would, and in GaN it picks the dislocation that gathers more Al, but not the one that gathers more Mg. Binding energies in other hosts, and the charge levels, are unchecked. In 15 repeats, a cell with 1.8 times the atoms changed r²SCAN's binding by 0.025 eV (3%) on average, and by up to 0.08 eV (20%) for a charged dopant in GaAs. In 5, a longer line changed it by 0.016 eV (1%) on average. In 29 random cases, two searches from different seeds, one twice as wide and neither with exchanges of atoms, gave main values within 0.05 eV in 25. For a vacancy and an interstitial in SiC they differed by 0.6 and 0.7 eV (19 and 66%). In 6 cases the energy at some charge differed by over 0.1 eV, so the other charges and the levels are less sure. On 67 bindings in 14 semiconductors, r²SCAN in VASP differed by 0.024 eV (2%) on average, and at most by 0.18 eV (43%), for Cu in InP. That leaves out five in which VASP ended in another spin state, and those in which it gave no value. In 58 tests of r²SCAN, PBEsol and RPBE on small cells, these settings gave forces within 0.5% of those at 600 eV with the default cores.", "charge": {"at_the_core": 0, "in_the_perfect_crystal": 0}, "binding_energy_eV": {"r²SCAN": 6.36, "HSE06": 6.29, "dielectric-dependent r²SCAN hybrid": 6.41}, "agreement": "All find attraction. They span 0.12 eV, or 2% of their mean size.", "by_charge": {"+1": {"r²SCAN at the core": "5 C at 1.97–2.14 Å, 1.0 μB", "r²SCAN in the perfect crystal": "leaves holes in a band"}, "0": {"r²SCAN at the core": "4 C at 1.95–1.98 Å, 0.0 μB", "r²SCAN in the perfect crystal": "4 C at 1.88 Å, 0.0 μB", "binding_eV": {"r²SCAN": 6.36, "HSE06": 6.29}}, "−1": {"r²SCAN at the core": "4 C at 1.94–2.00 Å, 1.0 μB", "r²SCAN in the perfect crystal": "not calculated"}}, "charge_levels": {"about": "Transitions between the charges that count, in eV above the perfect crystal's valence edge, so with no shallow, hydrogen-like ones. HSE06 has only the charges that r²SCAN makes stable, or nearly so, in or near its gap, at the core or in the crystal. The core's are given only within the window in which the clean core stays neutral, as judged by the clean array's bands and by opening a bond to trap two carriers. Here it's narrowed by a deeper trap, which separate runs found by relaxing a guest's charged form without the guest.", "r²SCAN": {"crystal's_gap": 4.38, "in_the_perfect_crystal": "none found", "window": [0.14, 3.3], "at_the_core": {"+1/0": 0.27, "0/−1": 2.78}, "binding_eV_with_the_Fermi_level_at_the_window's_ends": [6.5, 6.88]}, "HSE06": {"crystal's_gap": 5.29, "in_the_perfect_crystal": "none found", "window": [0.15, 3.95], "at_the_core": {"+1/0": 0.47, "0/−1": 3.43}, "binding_eV_with_the_Fermi_level_at_the_window's_ends": [6.61, 6.81]}}, "by_place": {"about": "r²SCAN's binding at each unlike place that it relaxed, with the charge 0 there and in the perfect crystal.", "columns": ["x from the core's middle (Å)", "y", "the clean site's volume (% over the crystal's)", "nearest atoms", "binding (eV)"], "rows": [[-1.4, 1.4, 18.4, "4 C at 1.95–1.98 Å", 6.36], [-1.5, 0.0, 11.5, "5 C at 1.98–2.20 Å", 6.22], [-0.9, -0.8, 9.3, "5 C at 1.93–2.40 Å", 4.82], [4.9, -7.2, 0.1, "4 C at 1.88–1.89 Å", 0.18, "between the dislocations"], [2.3, -1.3, -14.4, "6 C at 1.84–2.27 Å", -4.98]]}, "structures_in_r²SCAN": {"about": "Of the main states. Atoms are given in Å from the guest, with z along the line, and at the core y normal to {111}. The crystal's nearest neighbours are 1.54 Å apart. A Löwdin charge depends on its basis, and suits only a comparison of the two places.", "clean_core": {"period_ang": 2.52, "in_5.03_ang_of_line": {"rings_of_3_4_5_or_7_atoms": {"5": 4, "7": 6}, "atoms_without_their_four_usual_neighbours": {}}, "shortest_and_longest_bonds_ang": {"C–C": [1.44, 1.8]}, "least_and_greatest_bond_angle_deg": [94, 130]}, "at_the_core": {"ang_from_the_core's_middle": 2.0, "side": "away from the extra half-plane (stretched)", "clean_site's_Voronoi_volume_percent_over_the_crystal's": 18.4, "clean_site's_neighbours": {"C": 4}, "electron's_potential_energy_at_the_clean_site_over_the_far_atoms'_eV": -0.44, "nearest_atoms": "4 C at 1.95–1.98 Å", "ang_off_its_site": 0.22, "host_atoms_that_moved_over_0.3_bonds": 0, "Lowdin_charge_e": 1.3, "moment_added_to_the_cell_muB": 0.0, "atoms": ["Sn 0.00 0.00 0.00", "C -1.03 0.75 1.47", "C -1.02 0.78 -1.47", "C 1.59 1.18 -0.14", "C -0.21 -1.95 0.29", "C 2.19 0.68 1.12", "C 0.55 -2.35 -0.92", "C -0.15 0.27 -2.57", "C -0.16 0.23 2.58", "C 1.92 -1.72 -0.44", "C 2.32 -0.85 0.96", "C 2.20 0.69 -1.43", "C -2.42 0.09 -1.28", "C -2.43 0.08 1.33", "C -1.70 -2.19 0.15"]}, "in_the_perfect_crystal": {"nearest_atoms": "4 C at 1.88 Å", "ang_off_its_site": 0.01, "host_atoms_that_moved_over_0.3_bonds": 0, "Lowdin_charge_e": 1.38, "moment_added_to_the_cell_muB": 0.0, "relaxation_volume_from_the_cell's_pressure_ang3": 17.1, "atoms": ["Sn 0.00 0.00 0.00", "C 0.90 -0.63 1.53", "C 0.90 -0.63 -1.53", "C 0.01 1.88 0.00", "C -1.77 -0.63 0.00", "C 0.03 -0.02 2.59", "C 0.03 -0.02 -2.59", "C -2.26 -0.02 1.28", "C -2.26 -0.02 -1.28", "C -0.74 2.14 1.28", "C -0.74 2.14 -1.28", "C 1.49 2.14 0.00", "C -1.52 -2.12 0.00", "C 2.25 -0.02 1.32", "C 2.25 -0.02 -1.32", "C 0.77 -2.12 1.32", "C 0.77 -2.12 -1.32"]}}, "run_times": ["r²SCAN relaxation of the host alone in the dipole's cell, with a search for lower electronic states, in our DFT code (624 atoms): 456 s on 8 vCPUs (AMD EPYC).", "a search of a defect's sites and shapes, with the learned potential PET-MAD, 2 runs (576 to 624 atoms): 534 to 571 s each on 16 vCPUs (AMD EPYC).", "r²SCAN relaxation of the defect in the dipole's cell, with a search for lower electronic states, in our DFT code, 10 runs (624 atoms): 16 to 27 s each on one H100.", "relaxations with a learned potential, and not DFT, 9 runs (576 to 624 atoms): 8 to 32 s each on one shared H100.", "r²SCAN relaxation of the host after the guest has left, in the dipole's cell, with a search for lower electronic states, in our DFT code (624 atoms): 16 s on one H100.", "HSE06 single point of the defect in the dipole's cell, with a search for lower electronic states, in our DFT code, 3 runs (624 atoms): 25 to 31 s each on one H100.", "HSE06 single point of the host alone in the dipole's cell, with a search for lower electronic states, in our DFT code (624 atoms): 30 s on one H200.", "r²SCAN relaxation of carriers that the clean core traps, in the dipole's cell, with a search for lower electronic states, in our DFT code, 2 runs (624 atoms): 412 to 2,054 s each on 8 vCPUs (AMD EPYC).", "dielectric-dependent r²SCAN hybrid single point of the defect in the dipole's cell, with a search for lower electronic states, in our DFT code (624 atoms): 31 s on one H100.", "dielectric-dependent r²SCAN hybrid single point of the host alone in the dipole's cell, with a search for lower electronic states, in our DFT code (624 atoms): 30 s on one H200.", "r²SCAN relaxation of the host alone in the perfect supercell, with a search for lower electronic states, in our DFT code (576 atoms): 261 s on 8 vCPUs (AMD EPYC).", "r²SCAN relaxation of the defect in the perfect supercell, with a search for lower electronic states, in our DFT code, 2 runs (576 atoms): 289 to 456 s each on 8 vCPUs (AMD EPYC).", "HSE06 single point of the defect in the perfect supercell, with a search for lower electronic states, in our DFT code (576 atoms): 25 s on one H100.", "HSE06 single point of the host alone in the perfect supercell, with a search for lower electronic states, in our DFT code (576 atoms): 25 s on one H200.", "dielectric-dependent r²SCAN hybrid single point of the defect in the perfect supercell, with a search for lower electronic states, in our DFT code (576 atoms): 28 s on one H200.", "dielectric-dependent r²SCAN hybrid single point of the host alone in the perfect supercell, with a search for lower electronic states, in our DFT code (576 atoms): 42 s on one H200."]}